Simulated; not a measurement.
{"formula": "MgZr2Nb", "space_group": "P4/mmm", "property": "orbital make-up of the electronic states", "method": {"name": "r²SCAN, with Löwdin's projections of the states", "program": "our DFT code", "known_error": "In our tests on 61 crystals, our DFT code and VASP agreed within 0.05 eV on a centre and 1 point on a share nine times in ten, but another choice of orbitals often changes a share by 10 to 60% of itself, and typically moves a centre by 0.1 eV, or by 0.3 for an early metal's d and 0.7 for a metal's p."}, "notes": ["Our DFT code projects the states on free atoms' orbitals, made orthogonal by Löwdin's method, and our own script averages over energy, so counts and shares are approximate.", "A shell's centre is the mean energy of the middle 80% of its filled states, over all its element's atoms, and its marks are the means around their 10% and 90% points. Its count includes its share of the bonds, so a formally empty shell has one too.", "Energies are from the Fermi level, and states are counted down to −17 eV. A shell may have gaps between its marks, so its centre is a mean and needn't be a level. Weight in a distant band can pull a mark far out, and the centre too.", "Densities of states are of both spins, and are converged to about 5%, except beside narrow peaks and in dips. Those at the Fermi level are averaged over about 0.1 eV, so beside a steep edge they take in its tail.", "The rest of the states lies in shells that aren't named, such as most elements' outer s, or in no orbital, as between the atoms. Most metals' empty p shells aren't projected on, so their neighbours' counts and shares take in part of that weight."], "caution": "The crystal's structure or ground state is in some doubt; see the notes after the results.", "values": {"filled_shells": {"Zr 4d": {"electrons_per_atom": 3.2, "centre_eV": -1.28, "lower_mark_eV": -2.8, "upper_mark_eV": -0.3}, "Nb 4d": {"electrons_per_atom": 4.4, "centre_eV": -1.24, "lower_mark_eV": -2.6, "upper_mark_eV": -0.3}}, "states_at_the_fermi_level_per_eV_per_atom": 0.98, "mean_states_per_eV_per_atom_in_ranges_from_the_fermi_level": {"−1.5 to 0 eV": 1.26, "−0.3 to 0 eV": 1.2, "0 to 0.3 eV": 0.92, "0 to 1.5 eV": 0.74}, "shares_at_the_fermi_level_percent": {"Zr 4d": 51, "Nb 4d": 28, "the rest": 21}, "states_at_the_fermi_level_per_eV_per_atom_of_its_element": {"Zr 4d": 0.99, "Nb 4d": 1.11}}, "structure": {"cell": {"a": 3.519, "c": 6.923}, "sites": [["Mg", "1a", 0, 0, 0], ["Zr", "2h", 0.5, 0.5, 0.2722], ["Nb", "1b", 0, 0, 0.5]], "relaxed_in": "r²SCAN", "starting_structure": "a calculated one from the Alexandria database"}, "ground_state": {"method": "r²SCAN", "program": "our DFT code", "energy_above_hull_meV_per_atom": 74, "magnetic_order": "antiferromagnetic", "kind_of_order_is_decided_in_this_method": false}, "notes_on_the_results": {"notes": ["Within 1.5 eV of the Fermi level the density of states, per eV and atom and averaged over about 0.1 eV, is highest (1.82) at −0.40 eV. It stays above half of that from −1.33 to +0.18 eV. Within 1.5 eV of the Fermi level it is lowest (0.46) at +1.10 eV.", "The remaining notes are on the crystal's structure and ground state.", "The magnetic order is undecided, since the lowest states are too close to rank with confidence. DFT often gives a metal weak moments that the real one lacks, so this one's may not be real."]}, "run_times": {"this_property": ["Our DFT code, r²SCAN single point with density of states (8 atoms, 8×8×8 k-mesh, 14×14×14 k-mesh for the density of states, spin-polarised): 30 s on 16 vCPUs (AMD EPYC)."]}}